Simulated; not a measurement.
{"material": "HfC on AlGaSb₂(001)", "family": "semiconductors under one contact", "design": {"semiconductor": "AlGaSb2", "face": "(001)", "contact": "HfC"}, "name": "HfC on AlGaSb₂(001)", "semiconductor": "AlGaSb2", "semiconductor_face": "(001)", "contact": "HfC", "contact_structure": "rock salt", "contact_space_group": "Fm-3m", "spin": "none, so any magnetic order is left out", "terminating_element": null, "segregated_element": null, "method": "Periodic cells of alternating semiconductor and contact, each with two interfaces and its own orientation of the contact, which takes the strain. The learned potential PET-MAD chose each cell's endings and arrangement. Our DFT code then relaxed all but the semiconductor's middle in r²SCAN (PAW, 480 eV). A barrier joins r²SCAN's Fermi level to the bulk's HSE06 band edges through the electrostatic potential in that middle, with spin–orbit coupling in the valence edge. It and the interface energy are means of the cell's two interfaces. The interface energy is against the bulk semiconductor and the strained contact, whose strain energy is the learned potential's, at the chemical potentials given, which are in the middle of any range that is left free, and against the pure element for any added atoms. That with no reservoir has each cell at the potentials that favour it least, of those that the two crystals allow with the difference between the two mixed elements held as given. A relaxation has settled once its forces are under 0.12 eV/Å and the next step promises under 0.03 eV, or once they are under 0.35 eV/Å and two steps have gained under 0.03 eV.", "check_against_measurements": {"summary": "The calculated electron barriers were compared with 84 published values, for cleanly laid metals and a few silicides on 16 semiconductors, and their difference between two semiconductors under one contact was 0.42 eV off (root mean square), or 0.38 eV without two partly finished cases. Diamond, SiC, GaN and ZnO were then set aside, as their barriers had been 0.6 to 1.2 eV off in separate checks of changing the contact, and on the other eleven it was 0.30 eV off, against 0.58 eV for predicting none, with barriers that were 0.16 eV too low on average, and nearly 0.4 eV on ZnS, ZnTe and CdTe. The difference between two contacts on one III–V crystal was worse than predicting none, and so was that between two nitrides or other such compounds on Si or Ge. On Ge, counting a later comparison, six of the seven contacts that were calculated under 0.35 eV measure 0.49 to 0.60. The ordered alloys, InAs, GaSb, AlSb, AlP, BP, BAs, BeTe, CdSe, the polar faces of CdS, compound contacts on any of these but Si and Ge, hole barriers, interface energies and the effect of changing the face are unchecked.", "properties": {"electron barrier": {"bar": "missed, with an error in a change of 0.42 eV, against a bar of 0.40 and 1.50 for predicting no change, once two partly finished cases are counted", "least_change_taken_as_resolved": "0.45 eV"}}, "failed": {"a barrier's change between two contacts on one III–V crystal": "an error in a change of 0.22 eV, against a bar of 0.40 and 0.17 for predicting no change", "a barrier's change between two nitrides or other such compounds on Si or Ge": "an error in a change of 0.36 eV, against a bar of 0.40 and 0.26 for predicting no change"}}, "notes": ["every interface is clean and at 0 K; the search lets the outer 3 to 4 Å of each crystal mix, which for a reactive metal can take up most or all of the contact, as that may be only 11 Å thick", "the search is short and can miss the lowest arrangement, and the barriers have no image lowering or band bending", "the k-mesh is shifted to leave out the zone's centre, so states at a band's very edge aren't sampled; a negative barrier means that the Fermi level lies in the band, and its size is rough", "VASP supplied the band edges' small steps from the k-mesh to the true extrema, and the spin–orbit shift", "the two mixed elements' chemical potentials differ as the energies of formation of AlSb and GaSb do, or as nearly as the contact allows", "AlGaSb₂ is an ordered crystal, which stands for the alloy with equal parts", "a parent compound's calculated gap is 0.2 to 0.4 eV too narrow, so this crystal's is probably narrower than the real alloy's"], "caution": "Some of these results are doubtful; see the notes after them.", "electron_barrier_eV": 0.52, "hole_barrier_eV": 0.33, "hse06_band_gap_eV": 0.85, "interface_energy_J_per_m2": 1.27, "interface_energy_with_no_reservoir_J_per_m2": 1.85, "values_are": "means over the cells", "cells_without_a_result": 0, "barrier_standard_error_eV": 0.1, "barrier_standard_error_is": "from the 0.14 eV by which such a contact's cells usually scatter", "chemical_potentials_against_the_elements_eV": {"Al": -0.3, "Ga": -0.23, "Sb": -0.23, "Hf": -1.14, "C": -1.14}, "cells": [{"contact_face": "(111)", "contact_strains_percent": [4.4, -2.5], "area_angstrom2": 114.0, "formula": "C60Al24Ga29Hf72Sb54", "electron_barrier_eV": 0.5, "hole_barrier_eV": 0.34, "interface_energy_J_per_m2": 0.94, "rough_electron_barriers_at_the_semiconductors_upper_and_lower_faces_from_the_field_in_its_middle_eV": [0.44, 0.57], "k_mesh": [4, 2, 1], "largest_force_eV_per_angstrom": 0.045, "relaxation_settled": true, "thickest_mixed_layer_angstrom": 0.0, "contact_atoms": 132, "contact_atoms_over_3.6_angstrom_from_the_semiconductors": 104, "structure_from_the_learned_potential": {"lattice_angstrom": [[4.358, 8.716, 0.0], [-8.716, 8.716, 0.0], [2.502, 3.408, 42.258]], "species": ["Hf", "Hf", "Hf", "Hf", "Hf", "Hf", "Hf", "Hf", "Hf", "Hf", "Hf", "Hf", "C", "C", "C", "C", "C", "C", "C", "C", "C", "C", "C", "C", "Hf", "Hf", "Hf", "Hf", "Hf", "Hf", "Hf", "Hf", "Hf", "Hf", "Hf", "Hf", "Ga", "Ga", "Sb", "Sb", "Ga", "Sb", "Sb", "Sb", "Sb", "Sb", "Al", "Al", "Al", "Al", "Al", "Al", "Sb", "Sb", "Sb", "Sb", "Sb", "Sb", "Ga", "Ga", "Ga", "Ga", "Ga", "Ga", "Sb", "Sb", "Sb", "Sb", "Sb", "Sb", "Al", "Al", "Al", "Al", "Al", "Al", "Sb", "Sb", "Sb", "Sb", "Sb", "Sb", "Ga", "Ga", "Ga", "Ga", "Ga", "Ga", "Sb", "Sb", "Sb", "Sb", "Sb", "Sb", "Al", "Al", "Al", "Al", "Al", "Al", "Sb", "Sb", "Sb", "Sb", "Sb", "Sb", "Ga", "Ga", "Ga", "Ga", "Ga", "Ga", "Sb", "Sb", "Sb", "Sb", "Sb", "Sb", "Al", "Al", "Al", "Al", "Al", "Al", "Sb", "Sb", "Sb", "Sb", "Sb", "Sb", "Ga", "Ga", "Ga", "Sb", "Sb", "Ga", "Ga", "Sb", "Ga", "Sb", "Ga", "Sb", "Ga", "Hf", "Hf", "Hf", "Hf", "Hf", "Hf", "Hf", "Hf", "Hf", "Hf", "Hf", "Hf", "C", "C", "C", "C", "C", "C", "C", "C", "C", "C", "C", "C", "Hf", "Hf", "Hf", "Hf", "Hf", "Hf", "Hf", "Hf", "Hf", "Hf", "Hf", "Hf", "C", "C", "C", "C", "C", "C", "C", "C", "C", "C", "C", "C", "Hf", "Hf", "Hf", "Hf", "Hf", "Hf", "Hf", "Hf", "Hf", "Hf", "Hf", "Hf", "C", "C", "C", "C", "C", "C", "C", "C", "C", "C", "C", "C", "Hf", "Hf", "Hf", "Hf", "Hf", "Hf", "Hf", "Hf", "Hf", "Hf", "Hf", "Hf", "C", "C", "C", "C", "C", "C", "C", "C", "C", "C", "C", "C"], "cartesian_positions_angstrom": [[2.998, 7.135, -17.68], [0.095, 1.346, -17.679], [-6.802, 7.145, -17.672], [-5.354, 10.055, -17.668], [1.183, 10.051, -17.675], [-1.71, 4.232, -17.668], [-3.902, 12.95, -17.66], [-2.081, 10.051, -17.658], [-0.268, 7.145, -17.664], [-0.631, 12.96, -17.658], [-3.535, 7.152, -17.658], [1.54, 4.236, -17.648], [1.294, 8.104, -16.278], [-1.605, 2.299, -16.279], [-4.151, 16.804, -16.246], [-5.246, 8.118, -16.219], [-3.798, 11.023, -16.211], [-3.416, 5.21, -16.215], [-1.963, 8.12, -16.212], [-2.328, 13.928, -16.208], [-7.088, 11.018, -16.207], [-0.51, 11.0, -16.203], [-5.624, 13.917, -16.198], [-0.143, 5.203, -16.195], [2.893, 9.08, -15.16], [-6.928, 9.071, -15.107], [-3.265, 3.283, -15.094], [-1.841, 6.181, -15.095], [-3.986, 14.879, -15.091], [-3.66, 9.111, -15.066], [-5.489, 11.979, -15.057], [-0.372, 9.08, -15.056], [-2.195, 11.995, -15.05], [1.442, 6.195, -15.056], [-5.098, 6.206, -15.033], [-0.062, 3.267, -15.035], [-1.312, 1.773, -12.845], [-5.419, 9.808, -12.791], [-6.99, 7.374, -12.795], [-0.407, 12.971, -12.783], [-1.708, 4.373, -12.77], [-4.023, 13.017, -12.762], [1.446, 8.242, -12.743], [-1.931, 10.022, -12.73], [-3.277, 7.309, -12.728], [1.428, 4.25, -12.599], [2.006, 6.392, -10.888], [-6.392, 10.986, -10.811], [-2.237, 14.461, -10.672], [-2.03, 2.81, -10.642], [-2.249, 5.816, -10.625], [-2.129, 11.742, -10.622], [-4.468, 15.214, -9.33], [0.087, 10.963, -9.271], [-0.077, 6.525, -9.241], [0.132, 2.173, -9.23], [-4.432, 6.454, -9.191], [-4.286, 10.984, -9.184], [-4.356, 4.33, -7.638], [-4.348, 8.726, -7.727], [-4.389, 13.124, -7.662], [-0.014, -0.04, -7.732], [0.022, 4.356, -7.681], [0.001, 8.759, -7.73], [-2.179, 13.075, -6.152], [-6.537, 8.716, -6.152], [2.179, 4.358, -6.152], [2.179, 8.716, -6.152], [-2.179, 4.358, -6.152], [-2.179, 8.716, -6.152], [-2.179, 10.896, -4.608], [-6.537, 6.537, -4.608], [-6.537, 10.896, -4.608], [2.179, 6.537, -4.608], [-2.179, 2.179, -4.608], [-2.179, 6.537, -4.608], [0.0, 10.896, -3.064], [-4.358, 6.537, -3.064], [-4.358, 10.896, -3.064], [-4.358, 15.254, -3.064], [0.0, 2.179, -3.064], [0.0, 6.537, -3.064], [-4.358, 4.358, -1.532], [-4.358, 8.716, -1.532], [-4.358, 13.075, -1.532], [0.0, 0.0, -1.532], [0.0, 4.358, -1.532], [0.0, 8.716, -1.532], [-2.179, 13.075, 0.0], [-6.537, 8.716, 0.0], [2.179, 4.358, 0.0], [2.179, 8.716, 0.0], [-2.179, 4.358, 0.0], [-2.179, 8.716, 0.0], [-2.179, 10.896, 1.544], [-6.537, 6.537, 1.544], [-6.537, 10.896, 1.544], [2.179, 6.537, 1.544], [-2.179, 2.179, 1.544], [-2.179, 6.537, 1.544], [0.0, 10.896, 3.088], [-4.358, 6.537, 3.088], [-4.358, 10.896, 3.088], [-4.358, 15.254, 3.088], [0.0, 2.179, 3.088], [0.0, 6.537, 3.088], [-4.358, 4.358, 4.62], [-4.358, 8.716, 4.62], [-4.358, 13.075, 4.62], [0.0, 0.0, 4.62], [0.0, 4.358, 4.62], [0.0, 8.716, 4.62], [-2.179, 13.075, 6.152], [-6.537, 8.716, 6.152], [2.179, 4.358, 6.152], [2.179, 8.716, 6.152], [-2.179, 4.358, 6.152], [-2.179, 8.716, 6.152], [-2.186, 10.872, 7.669], [-6.52, 6.57, 7.686], [-6.537, 10.864, 7.677], [2.152, 6.568, 7.69], [-2.186, 2.117, 7.782], [-2.146, 6.572, 7.695], [-4.333, 6.78, 9.135], [-4.36, 10.76, 9.193], [-4.41, 15.672, 9.192], [0.086, 2.033, 9.29], [-0.105, 10.719, 9.29], [0.049, 6.834, 9.306], [-4.397, 13.23, 10.051], [-4.375, 4.439, 10.24], [0.005, 4.438, 10.335], [-2.347, 13.108, 11.742], [-6.07, 7.936, 11.758], [3.629, 7.657, 11.774], [0.782, 7.834, 11.791], [-2.506, 7.763, 11.791], [-4.245, 10.191, 11.801], [-6.415, 13.176, 11.809], [-0.904, 10.161, 11.832], [-2.203, 4.025, 11.842], [0.651, 1.395, 11.872], [-4.631, 14.357, 14.036], [2.279, 8.56, 14.068], [-6.086, 11.411, 14.079], [-2.773, 11.441, 14.087], [0.824, 5.667, 14.094], [0.497, 11.499, 14.102], [-1.384, 14.454, 14.105], [-0.652, 2.753, 14.114], [-4.267, 8.58, 14.115], [-0.948, 8.581, 14.132], [-2.452, 5.744, 14.139], [-7.588, 8.569, 14.139], [-4.482, 12.437, 15.182], [2.414, 6.623, 15.206], [0.959, 3.728, 15.216], [-1.2, 12.473, 15.216], [-3.051, 15.34, 15.227], [0.632, 9.578, 15.245], [-4.13, 6.664, 15.249], [-0.839, 6.645, 15.251], [-2.651, 9.548, 15.257], [-5.961, 9.531, 15.265], [-0.526, 0.849, 15.268], [-2.309, 3.751, 15.298], [-6.187, 13.408, 16.659], [-2.921, 13.413, 16.664], [2.168, 10.515, 16.688], [-4.012, 4.708, 16.688], [-4.75, 16.315, 16.683], [-4.374, 10.514, 16.683], [-0.742, 4.706, 16.691], [0.721, 7.608, 16.688], [-1.097, 10.525, 16.691], [-7.65, 10.512, 16.693], [-5.838, 7.617, 16.696], [-2.557, 7.628, 16.704], [2.306, 8.582, 17.958], [-4.597, 14.389, 17.941], [-2.779, 11.493, 17.949], [-0.958, 8.592, 17.957], [0.86, 5.681, 17.951], [-6.047, 11.492, 17.949], [-4.237, 8.59, 17.958], [-2.417, 5.687, 17.962], [-0.599, 2.778, 17.966], [-7.511, 8.583, 17.959], [-1.335, 14.397, 17.953], [0.485, 11.499, 17.967], [-0.838, 6.656, 19.319], [0.98, 3.75, 19.313], [-5.927, 9.559, 19.319], [-4.111, 6.654, 19.319], [-2.294, 3.751, 19.322], [-0.476, 0.841, 19.32], [-3.021, 15.366, 19.314], [-1.205, 12.468, 19.317], [0.614, 9.562, 19.32], [2.431, 6.65, 19.315], [-4.47, 12.465, 19.31], [-2.656, 9.563, 19.32], [0.747, 7.627, 20.637], [-6.152, 13.438, 20.634], [-4.338, 10.532, 20.637], [-2.524, 7.628, 20.639], [-0.706, 4.724, 20.639], [-7.607, 10.531, 20.638], [-5.793, 7.626, 20.639], [-3.978, 4.725, 20.641], [2.198, 10.533, 20.639], [-4.702, 16.341, 20.638], [-2.886, 13.438, 20.638], [-1.072, 10.534, 20.64], [-2.39, 5.702, 21.964], [-0.573, 2.794, 21.957], [-7.475, 8.6, 21.964], [-1.298, 14.416, 21.963], [0.514, 11.511, 21.964], [2.332, 8.605, 21.961], [-4.565, 14.416, 21.959], [-2.75, 11.511, 21.96], [-0.936, 8.605, 21.965], [0.88, 5.699, 21.954], [-6.019, 11.511, 21.957], [-4.205, 8.603, 21.963], [-0.813, 6.673, 23.318], [1.006, 3.759, 23.307], [-5.896, 9.568, 23.32], [-4.082, 6.67, 23.329], [-2.271, 3.761, 23.318], [-0.452, 0.851, 23.318], [-2.994, 15.384, 23.328], [-1.177, 12.481, 23.326], [0.638, 9.575, 23.319], [2.459, 6.671, 23.316], [-4.441, 12.478, 23.317], [-2.626, 9.571, 23.326]]}, "structure_relaxed_in_r2scan": {"lattice_angstrom": [[4.358, 8.716, 0.0], [-8.716, 8.716, 0.0], [2.461, 3.421, 42.26]], "species": ["Hf", "Hf", "Hf", "Hf", "Hf", "Hf", "Hf", "Hf", "Hf", "Hf", "Hf", "Hf", "C", "C", "C", "C", "C", "C", "C", "C", "C", "C", "C", "C", "Hf", "Hf", "Hf", "Hf", "Hf", "Hf", "Hf", "Hf", "Hf", "Hf", "Hf", "Hf", "Ga", "Ga", "Sb", "Sb", "Ga", "Sb", "Sb", "Sb", "Sb", "Sb", "Al", "Al", "Al", "Al", "Al", "Al", "Sb", "Sb", "Sb", "Sb", "Sb", "Sb", "Ga", "Ga", "Ga", "Ga", "Ga", "Ga", "Sb", "Sb", "Sb", "Sb", "Sb", "Sb", "Al", "Al", "Al", "Al", "Al", "Al", "Sb", "Sb", "Sb", "Sb", "Sb", "Sb", "Ga", "Ga", "Ga", "Ga", "Ga", "Ga", "Sb", "Sb", "Sb", "Sb", "Sb", "Sb", "Al", "Al", "Al", "Al", "Al", "Al", "Sb", "Sb", "Sb", "Sb", "Sb", "Sb", "Ga", "Ga", "Ga", "Ga", "Ga", "Ga", "Sb", "Sb", "Sb", "Sb", "Sb", "Sb", "Al", "Al", "Al", "Al", "Al", "Al", "Sb", "Sb", "Sb", "Sb", "Sb", "Sb", "Ga", "Ga", "Ga", "Sb", "Sb", "Ga", "Ga", "Sb", "Ga", "Sb", "Ga", "Sb", "Ga", "Hf", "Hf", "Hf", "Hf", "Hf", "Hf", "Hf", "Hf", "Hf", "Hf", "Hf", "Hf", "C", "C", "C", "C", "C", "C", "C", "C", "C", "C", "C", "C", "Hf", "Hf", "Hf", "Hf", "Hf", "Hf", "Hf", "Hf", "Hf", "Hf", "Hf", "Hf", "C", "C", "C", "C", "C", "C", "C", "C", "C", "C", "C", "C", "Hf", "Hf", "Hf", "Hf", "Hf", "Hf", "Hf", "Hf", "Hf", "Hf", "Hf", "Hf", "C", "C", "C", "C", "C", "C", "C", "C", "C", "C", "C", "C", "Hf", "Hf", "Hf", "Hf", "Hf", "Hf", "Hf", "Hf", "Hf", "Hf", "Hf", "Hf", "C", "C", "C", "C", "C", "C", "C", "C", "C", "C", "C", "C"], "cartesian_positions_angstrom": [[3.011, 7.115, -17.711], [0.104, 1.332, -17.702], [-6.784, 7.112, -17.7], [-5.343, 10.031, -17.693], [1.198, 10.032, -17.707], [-1.695, 4.21, -17.7], [-3.886, 12.926, -17.684], [-2.069, 10.028, -17.68], [-0.254, 7.13, -17.695], [-0.619, 12.938, -17.686], [-3.521, 7.13, -17.683], [1.555, 4.214, -17.673], [1.313, 8.078, -16.28], [-1.584, 2.279, -16.313], [-4.141, 16.788, -16.258], [-5.231, 8.092, -16.217], [-3.788, 11.005, -16.205], [-3.406, 5.19, -16.214], [-1.957, 8.105, -16.218], [-2.323, 13.906, -16.212], [-7.07, 10.989, -16.227], [-0.504, 10.981, -16.211], [-5.617, 13.899, -16.214], [-0.135, 5.169, -16.198], [2.906, 9.065, -15.187], [-6.913, 9.035, -15.125], [-3.238, 3.242, -15.12], [-1.82, 6.157, -15.106], [-3.988, 14.863, -15.096], [-3.643, 9.094, -15.066], [-5.497, 11.957, -15.076], [-0.347, 9.051, -15.058], [-2.186, 11.97, -15.045], [1.449, 6.18, -15.086], [-5.103, 6.174, -15.041], [-0.056, 3.242, -15.031], [-1.428, 1.755, -12.872], [-5.576, 9.897, -12.838], [-6.992, 7.369, -12.797], [-0.349, 12.943, -12.81], [-1.76, 4.325, -12.786], [-4.028, 13.025, -12.815], [1.541, 8.121, -12.791], [-1.79, 10.023, -12.73], [-3.236, 7.332, -12.767], [1.442, 4.196, -12.636], [2.02, 6.332, -10.867], [-6.388, 10.908, -10.737], [-2.247, 14.527, -10.585], [-2.059, 2.717, -10.643], [-2.296, 5.852, -10.653], [-2.149, 11.871, -10.662], [-4.488, 15.233, -9.281], [0.036, 10.993, -9.268], [-0.094, 6.522, -9.264], [0.113, 2.2, -9.201], [-4.422, 6.482, -9.152], [-4.258, 10.992, -9.176], [-4.357, 4.343, -7.62], [-4.339, 8.746, -7.707], [-4.386, 13.123, -7.646], [-0.02, -0.016, -7.708], [0.022, 4.378, -7.666], [0.001, 8.762, -7.734], [-2.179, 13.075, -6.152], [-6.537, 8.716, -6.152], [2.179, 4.358, -6.152], [2.179, 8.716, -6.152], [-2.179, 4.358, -6.152], [-2.179, 8.716, -6.152], [-2.179, 10.896, -4.608], [-6.537, 6.537, -4.608], [-6.537, 10.896, -4.608], [2.179, 6.537, -4.608], [-2.179, 2.179, -4.608], [-2.179, 6.537, -4.608], [0.0, 10.896, -3.064], [-4.358, 6.537, -3.064], [-4.358, 10.896, -3.064], [-4.358, 15.254, -3.064], [0.0, 2.179, -3.064], [0.0, 6.537, -3.064], [-4.358, 4.358, -1.532], [-4.358, 8.716, -1.532], [-4.358, 13.075, -1.532], [0.0, 0.0, -1.532], [0.0, 4.358, -1.532], [0.0, 8.716, -1.532], [-2.179, 13.075, 0.0], [-6.537, 8.716, 0.0], [2.179, 4.358, 0.0], [2.179, 8.716, 0.0], [-2.179, 4.358, 0.0], [-2.179, 8.716, 0.0], [-2.179, 10.896, 1.544], [-6.537, 6.537, 1.544], [-6.537, 10.896, 1.544], [2.179, 6.537, 1.544], [-2.179, 2.179, 1.544], [-2.179, 6.537, 1.544], [0.0, 10.896, 3.088], [-4.358, 6.537, 3.088], [-4.358, 10.896, 3.088], [-4.358, 15.254, 3.088], [0.0, 2.179, 3.088], [0.0, 6.537, 3.088], [-4.358, 4.358, 4.62], [-4.358, 8.716, 4.62], [-4.358, 13.075, 4.62], [0.0, 0.0, 4.62], [0.0, 4.358, 4.62], [0.0, 8.716, 4.62], [-2.179, 13.075, 6.152], [-6.537, 8.716, 6.152], [2.179, 4.358, 6.152], [2.179, 8.716, 6.152], [-2.179, 4.358, 6.152], [-2.179, 8.716, 6.152], [-2.182, 10.878, 7.684], [-6.504, 6.562, 7.688], [-6.527, 10.862, 7.678], [2.18, 6.571, 7.694], [-2.172, 2.132, 7.787], [-2.14, 6.557, 7.689], [-4.309, 6.852, 9.135], [-4.361, 10.791, 9.22], [-4.382, 15.724, 9.199], [0.102, 2.035, 9.304], [-0.086, 10.816, 9.319], [0.064, 6.868, 9.299], [-4.395, 13.284, 10.035], [-4.367, 4.545, 10.328], [0.082, 4.467, 10.285], [-2.388, 13.104, 11.772], [-6.06, 7.89, 11.773], [3.7, 7.669, 11.826], [0.822, 7.718, 11.835], [-2.493, 7.748, 11.791], [-4.336, 10.231, 11.841], [-6.391, 13.153, 11.817], [-0.744, 10.085, 11.824], [-2.08, 3.984, 11.869], [0.578, 1.432, 11.904], [-4.614, 14.356, 14.027], [2.294, 8.553, 14.047], [-6.086, 11.412, 14.076], [-2.773, 11.426, 14.081], [0.826, 5.666, 14.074], [0.488, 11.518, 14.102], [-1.361, 14.44, 14.099], [-0.65, 2.744, 14.152], [-4.26, 8.552, 14.09], [-0.932, 8.576, 14.108], [-2.467, 5.728, 14.145], [-7.588, 8.573, 14.117], [-4.475, 12.43, 15.172], [2.415, 6.628, 15.184], [0.96, 3.733, 15.205], [-1.201, 12.461, 15.214], [-3.039, 15.332, 15.216], [0.632, 9.586, 15.225], [-4.124, 6.673, 15.27], [-0.838, 6.635, 15.236], [-2.649, 9.538, 15.254], [-5.951, 9.525, 15.256], [-0.516, 0.837, 15.275], [-2.312, 3.75, 15.298], [-6.181, 13.406, 16.679], [-2.922, 13.414, 16.682], [2.165, 10.512, 16.702], [-4.01, 4.71, 16.707], [-4.744, 16.313, 16.701], [-4.368, 10.502, 16.691], [-0.747, 4.706, 16.705], [0.722, 7.602, 16.704], [-1.096, 10.517, 16.7], [-7.641, 10.499, 16.708], [-5.833, 7.615, 16.7], [-2.559, 7.629, 16.705], [2.304, 8.575, 17.946], [-4.599, 14.388, 17.934], [-2.781, 11.491, 17.942], [-0.954, 8.586, 17.945], [0.859, 5.679, 17.942], [-6.051, 11.492, 17.941], [-4.238, 8.589, 17.958], [-2.419, 5.682, 17.963], [-0.601, 2.778, 17.964], [-7.512, 8.579, 17.952], [-1.338, 14.394, 17.952], [0.48, 11.495, 17.966], [-0.849, 6.652, 19.32], [0.973, 3.741, 19.31], [-5.93, 9.55, 19.321], [-4.118, 6.652, 19.318], [-2.3, 3.744, 19.319], [-0.483, 0.837, 19.323], [-3.027, 15.362, 19.316], [-1.211, 12.462, 19.315], [0.603, 9.559, 19.322], [2.424, 6.645, 19.318], [-4.476, 12.456, 19.313], [-2.667, 9.557, 19.32], [0.735, 7.622, 20.63], [-6.163, 13.434, 20.626], [-4.349, 10.529, 20.632], [-2.533, 7.624, 20.633], [-0.719, 4.72, 20.633], [-7.62, 10.526, 20.629], [-5.805, 7.622, 20.634], [-3.991, 4.72, 20.639], [2.185, 10.528, 20.632], [-4.714, 16.337, 20.632], [-2.898, 13.431, 20.633], [-1.083, 10.527, 20.636], [-2.41, 5.692, 21.948], [-0.59, 2.787, 21.943], [-7.492, 8.591, 21.95], [-1.319, 14.408, 21.949], [0.497, 11.505, 21.949], [2.316, 8.595, 21.948], [-4.583, 14.408, 21.947], [-2.767, 11.502, 21.946], [-0.953, 8.598, 21.949], [0.864, 5.69, 21.936], [-6.037, 11.503, 21.947], [-4.224, 8.594, 21.948], [-0.838, 6.67, 23.312], [0.982, 3.75, 23.293], [-5.917, 9.558, 23.316], [-4.104, 6.664, 23.328], [-2.294, 3.755, 23.312], [-0.476, 0.845, 23.311], [-3.014, 15.376, 23.317], [-1.2, 12.473, 23.326], [0.616, 9.57, 23.314], [2.436, 6.667, 23.306], [-4.462, 12.468, 23.311], [-2.648, 9.565, 23.323]]}}, {"contact_face": "(100)", "contact_strains_percent": [-1.0, -1.0], "area_angstrom2": 95.0, "formula": "C53Al23Ga21Hf54Sb40", "electron_barrier_eV": 0.54, "hole_barrier_eV": 0.31, "interface_energy_J_per_m2": 1.61, "k_mesh": [4, 4, 1], "largest_force_eV_per_angstrom": 0.117, "relaxation_settled": true, "thickest_mixed_layer_angstrom": 0.0, "contact_atoms": 107, "contact_atoms_over_3.6_angstrom_from_the_semiconductors": 76, "structure_from_the_learned_potential": {"lattice_angstrom": [[4.358, 8.716, 0.0], [-8.716, 4.358, 0.0], [1.609, -3.654, 39.588]], "species": ["C", "C", "C", "C", "C", "Hf", "Hf", "C", "Hf", "C", "Hf", "C", "C", "Hf", "Hf", "Hf", "Hf", "Hf", "Hf", "Hf", "Hf", "Hf", "C", "C", "C", "Hf", "Hf", "Hf", "C", "Hf", "Hf", "C", "C", "C", "C", "C", "Al", "Ga", "Al", "Al", "Al", "Sb", "Sb", "Sb", "Sb", "Sb", "Ga", "Ga", "Ga", "Ga", "Ga", "Sb", "Sb", "Sb", "Sb", "Sb", "Al", "Al", "Al", "Al", "Al", "Sb", "Sb", "Sb", "Sb", "Sb", "Ga", "Ga", "Ga", "Ga", "Ga", "Sb", "Sb", "Sb", "Sb", "Sb", "Al", "Al", "Al", "Al", "Al", "Sb", "Sb", "Sb", "Sb", "Sb", "Ga", "Ga", "Ga", "Ga", "Ga", "Sb", "Sb", "Sb", "Sb", "Sb", "Al", "Al", "Al", "Al", "Al", "Sb", "Sb", "Sb", "Sb", "Sb", "Ga", "Ga", "Ga", "Ga", "Ga", "Sb", "Sb", "Sb", "Sb", "Al", "Al", "Al", "Al", "Sb", "C", "Hf", "C", "C", "Hf", "C", "C", "Hf", "C", "C", "Hf", "C", "Hf", "Hf", "Hf", "Hf", "Hf", "Hf", "C", "Hf", "Hf", "C", "Hf", "Hf", "C", "Hf", "C", "Hf", "C", "Hf", "C", "C", "C", "C", "Hf", "C", "C", "C", "C", "C", "C", "C", "C", "C", "Hf", "Hf", "Hf", "Hf", "Hf", "Hf", "Hf", "Hf", "Hf", "C", "C", "C", "C", "C", "C", "C", "C", "C", "Hf", "Hf", "Hf", "Hf", "Hf", "Hf", "Hf", "Hf", "Hf"], "cartesian_positions_angstrom": [[-1.444, 7.961, -14.948], [-2.891, 5.048, -14.944], [2.914, 9.416, -14.935], [-2.891, 12.31, -14.934], [0.01, 10.862, -14.926], [0.74, 8.69, -14.998], [-5.072, 4.322, -14.998], [1.463, 6.49, -14.908], [-7.972, 5.784, -14.993], [-5.798, 6.518, -14.914], [-5.078, 11.586, -14.988], [0.022, 3.599, -14.906], [-4.357, 9.409, -14.903], [-2.166, 10.14, -14.979], [-6.524, 8.685, -14.985], [-2.168, 2.873, -14.978], [-3.622, 7.244, -14.967], [-0.709, 5.768, -14.962], [-1.389, 7.963, -12.746], [-2.95, 5.052, -12.739], [-7.267, 3.634, -12.731], [2.932, 9.375, -12.73], [-3.634, 7.239, -12.684], [-0.7, 5.771, -12.678], [-5.087, 11.609, -12.676], [0.013, 10.862, -12.687], [0.039, 3.542, -12.682], [-4.37, 9.458, -12.678], [-7.964, 5.76, -12.675], [1.468, 6.568, -12.678], [-5.798, 6.444, -12.682], [0.737, 8.685, -12.649], [-5.074, 4.326, -12.647], [-2.17, 2.85, -12.61], [-2.168, 10.158, -12.605], [-6.524, 8.681, -12.396], [-1.12, 5.664, -10.722], [-3.054, 7.364, -10.678], [-2.204, 3.111, -10.629], [-2.157, 9.941, -10.62], [-6.551, 8.659, -10.411], [-4.426, 10.706, -9.44], [0.064, 2.375, -9.421], [-0.001, 10.888, -9.295], [-4.95, 6.67, -9.137], [0.709, 6.431, -9.092], [-4.417, 4.368, -7.723], [-4.361, 8.782, -7.624], [0.004, -0.01, -7.867], [-0.004, 4.318, -7.63], [0.056, 8.715, -7.71], [-6.537, 4.358, -6.152], [2.179, 4.358, -6.152], [2.179, 8.716, -6.152], [-2.179, 4.358, -6.152], [-2.179, 8.716, -6.152], [-2.179, 10.896, -4.608], [-6.537, 6.537, -4.608], [2.179, 6.537, -4.608], [-2.179, 2.179, -4.608], [-2.179, 6.537, -4.608], [-4.358, 2.179, -3.064], [-4.358, 6.537, -3.064], [-4.358, 10.896, -3.064], [0.0, 2.179, -3.064], [0.0, 6.537, -3.064], [-4.358, 4.358, -1.532], [-4.358, 8.716, -1.532], [0.0, 0.0, -1.532], [0.0, 4.358, -1.532], [0.0, 8.716, -1.532], [-6.537, 4.358, 0.0], [2.179, 4.358, 0.0], [2.179, 8.716, 0.0], [-2.179, 4.358, 0.0], [-2.179, 8.716, 0.0], [-2.179, 10.896, 1.544], [-6.537, 6.537, 1.544], [2.179, 6.537, 1.544], [-2.179, 2.179, 1.544], [-2.179, 6.537, 1.544], [-4.358, 2.179, 3.088], [-4.358, 6.537, 3.088], [-4.358, 10.896, 3.088], [0.0, 2.179, 3.088], [0.0, 6.537, 3.088], [-4.358, 4.358, 4.62], [-4.358, 8.716, 4.62], [0.0, 0.0, 4.62], [0.0, 4.358, 4.62], [0.0, 8.716, 4.62], [-6.537, 4.358, 6.152], [2.179, 4.358, 6.152], [2.179, 8.716, 6.152], [-2.179, 4.358, 6.152], [-2.179, 8.716, 6.152], [-2.234, 10.925, 7.649], [-6.444, 6.518, 7.714], [2.201, 6.562, 7.69], [-2.154, 2.162, 7.69], [-2.296, 6.518, 7.709], [-0.051, 10.816, 9.113], [-0.051, 6.542, 9.126], [0.076, 2.099, 9.212], [-4.346, 11.068, 9.27], [-4.376, 6.446, 9.446], [0.126, 4.346, 10.544], [-4.209, 8.861, 10.687], [-0.224, 8.662, 10.69], [-4.205, 4.044, 10.895], [0.011, 0.118, 11.055], [2.241, 4.645, 12.091], [1.87, 9.237, 12.205], [-1.838, 4.111, 12.236], [-2.254, 8.9, 12.468], [-4.338, 2.741, 13.127], [-2.929, 6.225, 13.273], [1.645, 6.948, 13.347], [-5.597, 6.858, 13.371], [-7.185, 4.388, 13.376], [-4.218, 2.865, 15.134], [-2.03, 10.703, 15.311], [1.627, 7.182, 15.293], [-2.738, 5.801, 15.3], [-1.965, 3.57, 15.338], [-4.202, 10.136, 15.349], [-5.67, 7.185, 15.352], [0.899, 9.394, 15.365], [0.165, 4.296, 15.364], [-1.283, 1.41, 15.369], [3.728, 7.926, 15.395], [-1.266, 8.672, 15.403], [-4.807, 5.066, 15.402], [2.352, 4.988, 15.422], [0.802, 2.219, 15.415], [-3.454, 8.002, 15.45], [-0.576, 6.487, 15.459], [-4.199, 2.855, 17.67], [-2.012, 10.873, 17.581], [-5.652, 7.201, 17.687], [-1.295, 1.406, 17.681], [-4.926, 5.02, 17.595], [-4.186, 10.135, 17.692], [-2.737, 5.761, 17.695], [3.81, 7.944, 17.606], [1.622, 7.208, 17.702], [0.894, 9.395, 17.612], [-1.278, 8.684, 17.7], [-2.032, 3.59, 17.612], [0.158, 4.307, 17.709], [0.897, 2.105, 17.622], [-0.559, 6.486, 17.637], [2.343, 5.028, 17.642], [-3.47, 7.94, 17.646], [-7.096, 4.304, 17.788], [0.163, 4.305, 19.982], [-5.646, 7.205, 19.988], [-2.743, 5.759, 19.982], [-1.288, 1.401, 19.98], [-7.095, 4.305, 19.97], [-4.196, 2.855, 19.961], [1.619, 7.212, 19.978], [-4.191, 10.122, 19.982], [-1.287, 8.668, 19.985], [3.787, 7.939, 20.004], [-2.007, 10.836, 20.0], [0.895, 9.397, 19.989], [2.349, 5.03, 19.993], [-3.469, 7.942, 19.993], [-0.561, 6.49, 20.002], [0.889, 2.138, 20.001], [-4.906, 5.038, 20.009], [-2.018, 3.581, 19.985], [0.894, 2.122, 22.303], [-4.919, 5.03, 22.328], [-2.016, 3.58, 22.301], [3.799, 7.938, 22.309], [-2.011, 10.846, 22.302], [0.892, 9.391, 22.304], [2.345, 5.03, 22.308], [-3.468, 7.935, 22.31], [-0.562, 6.483, 22.312], [-4.192, 10.119, 22.3], [-1.286, 8.664, 22.302], [1.619, 7.212, 22.298], [-5.648, 7.212, 22.305], [-2.735, 5.759, 22.302], [0.163, 4.304, 22.301], [-7.1, 4.31, 22.303], [-4.185, 2.855, 22.299], [-1.283, 1.407, 22.299]]}, "structure_relaxed_in_r2scan": {"lattice_angstrom": [[4.358, 8.716, 0.0], [-8.716, 4.358, 0.0], [1.606, -3.651, 39.617]], "species": ["C", "C", "C", "C", "C", "Hf", "Hf", "C", "Hf", "C", "Hf", "C", "C", "Hf", "Hf", "Hf", "Hf", "Hf", "Hf", "Hf", "Hf", "Hf", "C", "C", "C", "Hf", "Hf", "Hf", "C", "Hf", "Hf", "C", "C", "C", "C", "C", "Al", "Ga", "Al", "Al", "Al", "Sb", "Sb", "Sb", "Sb", "Sb", "Ga", "Ga", "Ga", "Ga", "Ga", "Sb", "Sb", "Sb", "Sb", "Sb", "Al", "Al", "Al", "Al", "Al", "Sb", "Sb", "Sb", "Sb", "Sb", "Ga", "Ga", "Ga", "Ga", "Ga", "Sb", "Sb", "Sb", "Sb", "Sb", "Al", "Al", "Al", "Al", "Al", "Sb", "Sb", "Sb", "Sb", "Sb", "Ga", "Ga", "Ga", "Ga", "Ga", "Sb", "Sb", "Sb", "Sb", "Sb", "Al", "Al", "Al", "Al", "Al", "Sb", "Sb", "Sb", "Sb", "Sb", "Ga", "Ga", "Ga", "Ga", "Ga", "Sb", "Sb", "Sb", "Sb", "Al", "Al", "Al", "Al", "Sb", "C", "Hf", "C", "C", "Hf", "C", "C", "Hf", "C", "C", "Hf", "C", "Hf", "Hf", "Hf", "Hf", "Hf", "Hf", "C", "Hf", "Hf", "C", "Hf", "Hf", "C", "Hf", "C", "Hf", "C", "Hf", "C", "C", "C", "C", "Hf", "C", "C", "C", "C", "C", "C", "C", "C", "C", "Hf", "Hf", "Hf", "Hf", "Hf", "Hf", "Hf", "Hf", "Hf", "C", "C", "C", "C", "C", "C", "C", "C", "C", "Hf", "Hf", "Hf", "Hf", "Hf", "Hf", "Hf", "Hf", "Hf"], "cartesian_positions_angstrom": [[-1.44, 7.966, -14.962], [-2.894, 5.046, -14.956], [2.914, 9.42, -14.946], [-2.891, 12.312, -14.945], [0.011, 10.865, -14.94], [0.743, 8.695, -15.005], [-5.079, 4.319, -15.005], [1.467, 6.494, -14.926], [-7.976, 5.786, -14.996], [-5.803, 6.518, -14.928], [-5.074, 11.584, -14.998], [0.022, 3.601, -14.921], [-4.357, 9.414, -14.915], [-2.162, 10.142, -14.998], [-6.524, 8.686, -15.002], [-2.177, 2.87, -14.992], [-3.626, 7.241, -14.976], [-0.708, 5.772, -14.975], [-1.4, 7.963, -12.759], [-2.94, 5.05, -12.751], [-7.266, 3.627, -12.733], [2.928, 9.385, -12.735], [-3.645, 7.236, -12.683], [-0.692, 5.78, -12.666], [-5.093, 11.621, -12.674], [0.01, 10.864, -12.676], [0.022, 3.557, -12.679], [-4.357, 9.448, -12.678], [-7.961, 5.75, -12.671], [1.464, 6.555, -12.686], [-5.799, 6.459, -12.687], [0.744, 8.678, -12.648], [-5.081, 4.337, -12.644], [-2.176, 2.841, -12.606], [-2.161, 10.168, -12.6], [-6.524, 8.683, -12.418], [-1.135, 5.687, -10.714], [-3.088, 7.354, -10.69], [-2.201, 3.114, -10.622], [-2.14, 9.915, -10.614], [-6.537, 8.682, -10.417], [-4.41, 10.65, -9.44], [0.068, 2.418, -9.418], [0.007, 10.89, -9.304], [-4.962, 6.661, -9.123], [0.684, 6.431, -9.08], [-4.417, 4.364, -7.715], [-4.358, 8.749, -7.608], [0.005, -0.017, -7.877], [-0.002, 4.337, -7.608], [0.056, 8.719, -7.704], [-6.537, 4.358, -6.152], [2.179, 4.358, -6.152], [2.179, 8.716, -6.152], [-2.179, 4.358, -6.152], [-2.179, 8.716, -6.152], [-2.179, 10.896, -4.608], [-6.537, 6.537, -4.608], [2.179, 6.537, -4.608], [-2.179, 2.179, -4.608], [-2.179, 6.537, -4.608], [-4.358, 2.179, -3.064], [-4.358, 6.537, -3.064], [-4.358, 10.896, -3.064], [0.0, 2.179, -3.064], [0.0, 6.537, -3.064], [-4.358, 4.358, -1.532], [-4.358, 8.716, -1.532], [0.0, 0.0, -1.532], [0.0, 4.358, -1.532], [0.0, 8.716, -1.532], [-6.537, 4.358, 0.0], [2.179, 4.358, 0.0], [2.179, 8.716, 0.0], [-2.179, 4.358, 0.0], [-2.179, 8.716, 0.0], [-2.179, 10.896, 1.544], [-6.537, 6.537, 1.544], [2.179, 6.537, 1.544], [-2.179, 2.179, 1.544], [-2.179, 6.537, 1.544], [-4.358, 2.179, 3.088], [-4.358, 6.537, 3.088], [-4.358, 10.896, 3.088], [0.0, 2.179, 3.088], [0.0, 6.537, 3.088], [-4.358, 4.358, 4.62], [-4.358, 8.716, 4.62], [0.0, 0.0, 4.62], [0.0, 4.358, 4.62], [0.0, 8.716, 4.62], [-6.537, 4.358, 6.152], [2.179, 4.358, 6.152], [2.179, 8.716, 6.152], [-2.179, 4.358, 6.152], [-2.179, 8.716, 6.152], [-2.228, 10.927, 7.651], [-6.459, 6.514, 7.713], [2.201, 6.56, 7.688], [-2.163, 2.163, 7.694], [-2.286, 6.514, 7.714], [-0.051, 10.825, 9.113], [-0.037, 6.527, 9.124], [0.071, 2.121, 9.218], [-4.347, 11.054, 9.261], [-4.382, 6.43, 9.426], [0.165, 4.361, 10.571], [-4.162, 8.843, 10.669], [-0.22, 8.648, 10.664], [-4.188, 4.049, 10.905], [-0.007, 0.11, 11.02], [2.299, 4.647, 12.086], [1.856, 9.26, 12.178], [-1.827, 4.097, 12.2], [-2.23, 8.855, 12.468], [-4.35, 2.789, 13.143], [-2.928, 6.191, 13.282], [1.655, 6.975, 13.341], [-5.59, 6.862, 13.376], [-7.211, 4.358, 13.42], [-4.2, 2.855, 15.133], [-2.035, 10.735, 15.315], [1.634, 7.191, 15.297], [-2.754, 5.801, 15.315], [-1.971, 3.581, 15.348], [-4.207, 10.136, 15.359], [-5.664, 7.213, 15.348], [0.905, 9.385, 15.388], [0.16, 4.285, 15.367], [-1.288, 1.421, 15.376], [3.751, 7.932, 15.404], [-1.268, 8.68, 15.417], [-4.851, 5.056, 15.392], [2.34, 5.0, 15.425], [0.818, 2.194, 15.408], [-3.447, 7.996, 15.474], [-0.575, 6.492, 15.44], [-4.199, 2.859, 17.687], [-2.01, 10.866, 17.614], [-5.658, 7.208, 17.694], [-1.293, 1.406, 17.681], [-4.918, 5.025, 17.605], [-4.194, 10.138, 17.696], [-2.743, 5.758, 17.693], [3.798, 7.941, 17.63], [1.614, 7.21, 17.706], [0.893, 9.399, 17.624], [-1.279, 8.681, 17.701], [-2.03, 3.591, 17.627], [0.154, 4.315, 17.703], [0.895, 2.117, 17.636], [-0.559, 6.488, 17.642], [2.342, 5.033, 17.656], [-3.471, 7.944, 17.659], [-7.101, 4.308, 17.769], [0.161, 4.303, 19.986], [-5.646, 7.21, 19.992], [-2.747, 5.763, 19.991], [-1.29, 1.406, 19.989], [-7.094, 4.31, 19.958], [-4.194, 2.858, 19.971], [1.618, 7.216, 19.99], [-4.194, 10.123, 19.989], [-1.288, 8.673, 19.992], [3.784, 7.941, 20.012], [-2.012, 10.84, 20.006], [0.894, 9.395, 19.995], [2.342, 5.034, 19.995], [-3.467, 7.942, 19.998], [-0.564, 6.49, 19.998], [0.884, 2.14, 20.012], [-4.912, 5.04, 20.018], [-2.017, 3.583, 19.998], [0.893, 2.125, 22.324], [-4.921, 5.035, 22.344], [-2.017, 3.586, 22.323], [3.801, 7.941, 22.33], [-2.013, 10.847, 22.324], [0.89, 9.399, 22.331], [2.345, 5.032, 22.333], [-3.47, 7.943, 22.332], [-0.565, 6.489, 22.333], [-4.193, 10.12, 22.313], [-1.289, 8.665, 22.312], [1.613, 7.212, 22.31], [-5.65, 7.217, 22.317], [-2.735, 5.76, 22.312], [0.16, 4.307, 22.322], [-7.104, 4.311, 22.33], [-4.19, 2.855, 22.315], [-1.286, 1.408, 22.322]]}}], "notes_on_the_results": {"notes": ["the search could add or remove atoms at the chemical potentials given, as if from a reservoir, and the interface energy includes what that gained; had the two crystals been their only source, with pure elements left over or the alloy's proportions shifted, the same cells would give 1.85 J/m², or less if those elements reacted in turn", "along (001) this ordered alloy is a stack of pure planes, and the search tried only three of each face's four endings, so which parent compound's layer meets the contact, and a surplus of up to a plane, may come from that limit or from only a slight preference"]}, "run_times": ["structure search with the learned potential PET-MAD, 6 runs (82 to 239 atoms): 363 to 1,137 s each on 16 vCPUs (AMD EPYC, Intel Xeon).", "r²SCAN relaxation in our DFT code (239 atoms): 426 s on 60 vCPUs (Intel Xeon).", "r²SCAN single point in our DFT code (239 atoms): 890 s on 60 vCPUs (AMD EPYC).", "r²SCAN relaxation in our DFT code (191 atoms): 415 s on 16 vCPUs (AMD EPYC).", "r²SCAN single point in our DFT code (191 atoms): 348 s on 60 vCPUs (Intel Xeon)."]}